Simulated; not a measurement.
{"formula": "LiTlNpSe3", "space_group": "Cmcm", "property": "magnetic ground state among collinear orders", "method": {"name": "r²SCAN+rVV10", "program": "dft", "known_error": "On compounds of Ce, Yb and the actinides in our tests, it told rightly whether a magnet has a net moment or is an antiferromagnet in 29 of 41, and gave moments to 30 of 43 that have no magnetic order."}, "notes": ["The moments are spins alone, and a site's is that within a sphere whose radius is about 0.4 of its atom's shortest bond.", "A label such as Se1 counts that element's sites, in the structure's order.", "A partly filled 5f shell has several states in r²SCAN, and a calculation can end in one that is up to 0.1 eV per atom above the lowest, with another gap and another ranking of the magnetic orders.", "The moments on neptunium are the spins alone, without the orbital moment, which opposes the spin and is usually as large or larger. The real moments on neptunium, and their order, may be quite different, or they may vanish.", "r²SCAN puts the filled 5f levels of neptunium too high and the empty ones too low, so the real gap may be much wider than r²SCAN's. The ground state leaves out spin–orbit coupling, which may narrow or close its gap."], "caution": "Some of these results are doubtful; see the notes after them.", "structure": {"cell": {"a": 4.198, "b": 13.794, "c": 10.937}, "sites": [["Li", "4c", 0, 0.4539, 0.25], ["Tl", "4c", 0, 0.7366, 0.25], ["Np", "4a", 0, 0, 0], ["Se", "4c", 0, 0.0575, 0.25], ["Se", "8f", 0, 0.3682, 0.0481]], "relaxed_in": "r²SCAN+rVV10", "starting_structure": "a calculated one from the Open Quantum Materials Database"}, "values": {"magnetic_order": "ferromagnetic", "kind_of_order_is_decided_in_this_method": false, "net_moment_μB_per_formula_unit": 3.0, "magnetisation_T": 0.22, "site_moments_μB": {"Np": 3.05, "Se1": -0.05, "Se2": -0.07}, "list_of_orders": [{"order": "spins opposed in none of the Np–Np pairs at 4.20 Å, half at 5.47 Å and none at 7.21 Å", "energy_meV_per_magnetic_atom": -184}, {"order": "spins opposed in none of the Np–Np pairs at 4.20 Å, half at 5.47 Å and all at 7.21 Å", "energy_meV_per_magnetic_atom": -183}, {"order": "spins opposed in none of the Np–Np pairs at 4.20 Å, all at 5.47 Å and none at 7.21 Å", "energy_meV_per_magnetic_atom": -183}, {"order": "spins opposed in none of the Np–Np pairs at 4.20 Å, all at 5.47 Å and all at 7.21 Å", "energy_meV_per_magnetic_atom": -182}, {"order": "parallel spins", "energy_meV_per_magnetic_atom": 0}]}, "ground_state": {"method": "r²SCAN+rVV10", "program": "dft", "energy_above_hull_meV_per_atom": 16}, "notes_on_the_results": {"notes": ["By their coarse meshes of k-points, the list's energies can be several meV off.", "The magnetic order is undecided, since the states that were compared may fill their orbitals differently. The values are for the one that ends lowest. The pairs that Se bridges at over 140° are Np–Se–Np at 5.47 Å (148°).", "This is the lowest state found from nine collinear starts. The list's distances and energies, per Np, are from rougher runs with fewer k-points, on the structure relaxed from parallel spins. With the two compared states relaxed and with the full k-points, the best other state (spins opposed in none of the pairs at 4.20 Å, all at 5.47 Å and none at 7.21 Å) lies 1.2 meV per Np higher. The list leaves out further states, from −180 up.", "The rougher runs and the final ones disagree by far more than their k-points explain, so they probably reached different fillings of the orbitals. So the differences from parallel spins in the list aren't couplings of the spins, and the order is in doubt.", "Its bands and formation energy have no values with spin–orbit coupling, since the further runs for that didn't find the crystal's gap again, even without the coupling.", "The sizes of their spin moments in μB with the coupling, and in brackets without it, are: Np 2.89 (3.11), net 2.88 (3.00) per formula unit."]}}